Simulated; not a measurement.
{"formula": "C14H14ClNO4", "space_group": "P-1", "property": "orbital make-up of the electronic states", "method": {"name": "r²SCAN+rVV10, with Löwdin's projections of the states", "program": "our DFT code", "known_error": "In our tests on 61 crystals, our DFT code and VASP agreed within 0.05 eV on a centre and 1 point on a share nine times in ten, but another choice of orbitals often changes a share by 10 to 60% of itself, and typically moves a centre by 0.1 eV, or by 0.3 for an early metal's d and 0.7 for a metal's p."}, "notes": ["Our DFT code projects the states on free atoms' orbitals, made orthogonal by Löwdin's method, and our own script averages over energy, so counts and shares are approximate.", "A shell's centre is the mean energy of the middle 80% of its filled states, over all its element's atoms, and its marks are the means around their 10% and 90% points. Its count includes its share of the bonds, so a formally empty shell has one too.", "What a shell has below the lowest energy that is counted, as in the 2s bands of N, O and F, is left out, so its count can be short.", "Energies are from the valence-band top, and states are counted down to −12 eV. A shell may have gaps between its marks, so its centre is a mean and needn't be a level. Weight in a distant band can pull a mark far out, and the centre too.", "The shares of the highest filled and the lowest empty state are means over any states that are degenerate with them. Those within 0.3 eV can differ, since a flatter band nearby can outweigh that state.", "The rest of the states lies in shells that aren't named, such as most elements' outer s, or in no orbital, as between the atoms."], "caution": "The crystal's structure or ground state is in some doubt; see the notes after the results.", "values": {"filled_shells": {"C 2p": {"electrons_per_atom": 2.6, "centre_eV": -5.87, "lower_mark_eV": -9.6, "upper_mark_eV": -2.2}, "H 1s": {"electrons_per_atom": 0.7, "centre_eV": -5.89, "lower_mark_eV": -10.0, "upper_mark_eV": -3.2}, "O 2p": {"electrons_per_atom": 4.3, "centre_eV": -4.88, "lower_mark_eV": -8.6, "upper_mark_eV": -1.8}, "N 2p": {"electrons_per_atom": 3.5, "centre_eV": -4.33, "lower_mark_eV": -9.8, "upper_mark_eV": -1.8}, "Cl 3p": {"electrons_per_atom": 5.1, "centre_eV": -3.91, "lower_mark_eV": -7.3, "upper_mark_eV": -2.0}}, "shares_within_0.3_eV_of_the_valence_band_top_percent": {"C 2p": 61, "O 2p": 30, "H 1s": 3, "N 2p": 3, "Cl 3p": 1, "the rest": 1}, "shares_within_0.3_eV_of_the_conduction_band_bottom_percent": {"C 2p": 73, "O 2p": 12, "N 2p": 10, "the rest": 4}, "shares_of_the_highest_filled_state_percent": {"C 2p": 65, "O 2p": 29, "H 1s": 3, "Cl 3p": 1, "N 2p": 1, "the rest": 1}, "shares_of_the_lowest_empty_state_percent": {"C 2p": 73, "N 2p": 12, "O 2p": 10, "the rest": 4}}, "structure": {"cell": {"a": 7.342, "b": 9.619, "c": 9.588, "alpha": 76.16, "beta": 73.03, "gamma": 86.48}, "sites": [["C", "2i", 0.0183, 0.3962, 0.2825], ["C", "2i", 0.0741, 0.6317, 0.1194], ["C", "2i", 0.1168, 0.4834, 0.1453], ["C", "2i", 0.1164, 0.5485, 0.6108], ["C", "2i", 0.1453, 0.3986, 0.6497], ["C", "2i", 0.1656, 0.7235, 0.9791], ["C", "2i", 0.1814, 0.9526, 0.8155], ["C", "2i", 0.2168, 0.6452, 0.4667], ["C", "2i", 0.2506, 0.4273, 0.0325], ["C", "2i", 0.2753, 0.0298, 0.3817], ["C", "2i", 0.2776, 0.8886, 0.3395], ["C", "2i", 0.2955, 0.6653, 0.8723], ["C", "2i", 0.3395, 0.5183, 0.898], ["C", "2i", 0.3933, 0.2196, 0.9559], ["H", "2i", 0.0478, 0.283, 0.3055], ["H", "2i", 0.1193, 0.0572, 0.8224], ["H", "2i", 0.1363, 0.9096, 0.7347], ["H", "2i", 0.1316, 0.059, 0.4385], ["H", "2i", 0.1924, 0.8889, 0.2628], ["H", "2i", 0.337, 0.9618, 0.7795], ["H", "2i", 0.3297, 0.115, 0.2817], ["H", "2i", 0.3338, 0.2382, 0.8612], ["H", "2i", 0.3635, 0.0253, 0.4567], ["H", "2i", 0.366, 0.733, 0.7642], ["H", "2i", 0.3897, 0.1052, 0.0069], ["H", "2i", 0.4219, 0.8558, 0.2891], ["H", "2i", 0.4437, 0.4796, 0.8101], ["H", "2i", 0.461, 0.7392, 0.0818], ["O", "2i", 0.1156, 0.863, 0.9621], ["O", "2i", 0.1967, 0.783, 0.4767], ["O", "2i", 0.2768, 0.2843, 0.07], ["O", "2i", 0.3042, 0.6094, 0.3529], ["N", "2i", 0.0559, 0.3136, 0.7753], ["Cl", "2i", 0.3153, 0.3144, 0.5274]], "relaxed_in": "r²SCAN+rVV10", "starting_structure": "a measured one from the Crystallography Open Database"}, "ground_state": {"method": "r²SCAN+rVV10", "program": "our DFT code", "energy_above_hull_meV_per_atom": 268, "magnetic_order": "none"}, "notes_on_the_results": {"notes": ["The remaining notes are on the crystal's structure and ground state.", "Its volume ends 5% smaller than in the measured structure from which it began. The calculation leaves out thermal and zero-point expansion.", "In our tests on crystals of molecules, so narrow a gap in r²SCAN+rVV10 was typically 25 to 40% narrower than HSE06's, which may itself be too narrow."]}, "run_times": {"this_property": ["Our DFT code, r²SCAN+rVV10 single point with density of states (68 atoms, 36 k-points, 336-point k-mesh for the density of states): 1.9 min on 16 vCPUs (AMD EPYC)."]}}